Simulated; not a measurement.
{"formula": "La3Cu4Zn7", "space_group": "C2/m", "property": "optical response and colour of a metal", "method": {"name": "r²SCAN", "program": "dft", "known_error": "In our tests on 21 metals, its reflectance near 633 nm missed the measured one by 4 percentage points in the median, but by 19 to 28 in copper, TiN and AuAl₂, and in an earlier test by 38 in VN."}, "notes": ["The spectrum is that of independent particles, without local fields or spin–orbit coupling. The free electrons' damping isn't calculated, but taken as 0.1 eV. The transitions between bands are smeared by 0.1 eV, and their lifetimes, which would smooth peaks and dips, are left out.", "A reflectance is a flat surface's at normal incidence, and the colour is that of its mirror reflection in daylight. They and ε are means over polarisations. The film is free-standing and has that mean ε, and the sunlight is AM1.5G. The sphere is far smaller than the wavelength, and a value for a range is a mean over photon energy.", "r²SCAN puts the filled d bands of Cu too high, so any transitions from them begin too low, in a true metal by some tenths of an eV. r²SCAN misplaces the f levels of La, so the transitions from or to them are unreliable.", "The lowest plasmon is taken as the first energy at which ε₁ rises through zero with an ε₂ under 2, or under 5 if that zero is sharp. The strongest peak of energy loss can lie far higher. Over 8 eV ε₁ often grazes zero, so the plasmon can be many eV wide, and another zero could have counted. Its energy hasn't been tested against measurement."], "structure": {"cell": {"a": 15.668, "b": 4.372, "c": 8.911, "beta": 122.94}, "sites": [["La", "2a", 0, 0, 0], ["La", "4i", 0.2989, 0, 0.2985], ["Cu", "4i", 0.125, 0, 0.8381], ["Cu", "4i", 0.3391, 0, 0.6996], ["Zn", "2c", 0, 0, 0.5], ["Zn", "4i", 0.137, 0, 0.4183], ["Zn", "4i", 0.3339, 0, 0.9837], ["Zn", "4i", 0.499, 0, 0.6976]], "relaxed_in": "r²SCAN", "starting_structure": "a calculated one from the Alexandria database"}, "values": {"unscreened_plasma_energy_of_free_electrons_eV": 3.47, "least_unscreened_plasma_energy_over_polarisations_eV": 2.87, "polarisation_of_plasmon_and_onset": "in the direction in which the crystal conducts best", "lowest_plasmon_eV": 12.56, "interband_onset_eV": null, "reflectance_percent": {"450 nm": 61, "550 nm": 62, "633 nm": 65, "650 nm": 66}, "permittivity_at_633_nm": {"ε1": -11, "ε2": 20}, "interband_ε2": {"0.5 eV": 95, "0.75 eV": 70, "1 eV": 49, "1.25 eV": 34, "1.5 eV": 28, "2 eV": 19, "3 eV": 8.9, "5 eV": 6.9}, "plasmonic_quality_−ε1/ε2_at_633_nm": 0.54, "colour_CIELAB": {"L*": 83, "a*": 0, "b*": 2, "C*": 2}, "sunlight_absorbed_by_an_opaque_piece_percent": 33, "daylight_through_a_10_nm_film_percent": 24, "width_of_hyperbolic_range_eV": 0.0, "absorption_of_a_small_sphere_in_water_um2_per_um3": {"400 to 700 nm": 19, "700 to 1350 nm": 4.1}, "mean_interband_ε2_from_800_to_2500_nm": 52}, "ground_state": {"method": "r²SCAN", "program": "dft", "energy_above_hull_meV_per_atom": 42, "magnetic_order": "none"}, "notes_on_the_results": {"notes": ["The free electrons' plasma energy is 3.47 eV (4.2 along b, 3.2 nearly perpendicular to the bc plane and 2.9 at 7° from c). The plasmon is given for light polarised in the direction in which the crystal conducts best. With the transitions between bands, the lowest plasmon lies at 12.56 eV, where that polarisation's ε₁ rises through zero and ε₂, with the free electrons' part, is 0.57.", "For light polarised in the direction in which the crystal conducts best, the ε₂ of the transitions between bands is already over 1 at 0.3 eV, the lowest energy that is looked at, so no onset is given. A clear window, in which it stays under 1 just above the plasmon, is looked for only where the plasmon lies under 5 eV.", "At 633 nm, depending on the polarisation, the reflectance runs from 62 to 70%, a contrast of 8 points.", "The absorption of a small sphere of it in water has no strong, clear peak between 0.5 and 5 eV, but rises to 75 μm² per μm³ by 5 eV. The sphere's plasmon needs ε₁ near −3.5 and a small ε₂.", "From 0.64 eV to 0.82 eV, ε₁ is negative for one polarisation and positive for another. But to count as hyperbolic it has to be larger in size than ε₂ in both, and no such range is 0.05 eV wide. Within that stretch it comes nearest at 0.72 eV, where ε is −35 + 81i along b and 1.2 + 68i at 21° from c."]}, "run_times": {"this_property": ["r²SCAN single point with independent-particle optics (14 atoms, 240 k-points, 120-point k-mesh for the optics, 209 bands, k·p interpolation between the k-points): 41 s on 16 vCPUs (AMD EPYC)."]}}